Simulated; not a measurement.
{"formula": "BeSiSb2", "space_group": "I-42d", "property": "surface energy and band edges", "of": {"face": "(0 0 1)", "termination": "half a plane of Sb, with BeSi at 1.45 Å beneath it as cut"}, "method": {"name": "r²SCAN+rVV10 on a slab, with HSE06 for the band edges that are marked so", "program": "dft", "known_error": "In our tests on ten faces, ionisation energies were on average 0.4 eV off in HSE06 and 0.8 in r²SCAN, and up to 1.1 and 1.7 too low (MgO), and seven faces' affinities 0.3 and 0.4 eV off on average, and up to 0.9 and 1.2; the surface energy is untested."}, "notes": ["The cut leaves half of one plane on each side, and a face that ends in a whole plane can have very different values.", "The cut breaks 6.0 Be–Sb (2.44 Å) and 6.0 Si–Sb (2.58 Å) bonds per nm², for the two new faces together.", "The slab is bare and stoichiometric. A learned potential (PET-OMat) chose its cut and starting positions, from which r²SCAN+rVV10 relaxed it, with its middle held. A reconstruction may have been missed.", "The remaining notes are on the crystal's structure and ground state.", "Without spin–orbit coupling, a narrow gap in r²SCAN+rVV10 of a compound of Sb, Te, Hg or Tl can be too wide as well as too narrow.", "With spin–orbit coupling a gap in r²SCAN+rVV10 is usually too narrow, so it needn't be nearer the real one than the gap without."], "caution": "Some of these results are doubtful; see the notes after them.", "structure": {"cell": {"a": 5.795, "c": 11.588}, "sites": [["Be", "4a", 0, 0, 0], ["Si", "4b", 0, 0, 0.5], ["Sb", "8d", 0.2283, 0.25, 0.125]], "relaxed_in": "r²SCAN+rVV10", "starting_structure": "a calculated one from the Alexandria database", "slab": {"atoms": 64, "thickness_A": 23.2, "surface_cell": {"a": 5.79, "b": 11.59, "gamma": 90.0}}}, "values": {"surface_energy_J_per_m2": 1.1, "ionisation_energy_eV": 4.73, "electron_affinity_eV": 4.15, "ionisation_energy_hse06_eV": 4.85, "electron_affinity_hse06_eV": 3.93, "gap_at_face_eV": 0.58, "tensile_surface_stress_averaged_over_directions_N_per_m": 1.3, "outer_atoms_move_out_from_slab_middle_A": {"Sb": {"least": -0.7, "greatest": 0.03}}}, "ground_state": {"method": "r²SCAN+rVV10", "program": "dft", "energy_above_hull_meV_per_atom": 39, "magnetic_order": "none"}, "notes_on_the_results": {"notes": ["Relaxing forms new Be–Si bonds of 2.34 Å.", "It moves Be atoms by up to 1.3 Å, so the values are of a face that has rearranged, and may no longer end as it was cut.", "The values leave out spin–orbit coupling, which takes the crystal's gap from 0.58 to 0.40 eV, and can move both band edges.", "Another cut of this face gives 1.0 J/m², as the mean of its two sides.", "Another cut of this face, which the learned potential puts about as low or lower, wasn't calculated to the end or failed a check."]}, "run_times": {"this_property": ["The learned potential PET-OMat, first guess at the structure, which DFT may not use (8 atoms): 8 s on 4 vCPUs (Intel Xeon).", "The learned potential PET-OMat, screening and relaxations of candidate slabs, 4 runs (at most 128 atoms): from 41 s (1 face) to 5.8 min (13 faces) on 16 vCPUs (AMD EPYC), summing to 8.7 min.", "r²SCAN+rVV10 relaxation in a fixed cell (24 atoms, 16 k-points, cell with vacuum, 5 steps): 82 s on 4 vCPUs (Intel Xeon 6975P-C).", "r²SCAN+rVV10 relaxation in a fixed cell, 10 runs (cell with vacuum): from 32 s (24 atoms, 16 k-points, 5 steps) to 75 s (32 atoms, 42 k-points, 5 steps) on 16 vCPUs, summing to 9.2 min.", "r²SCAN+rVV10 single point, 7 runs: from 9 s (8 atoms, 144 k-points) to 2.8 min (48 atoms, 15 k-points, cell with vacuum) on 4 vCPUs, summing to 5.8 min.", "r²SCAN+rVV10 single point, 20 runs: from 10 s (24 atoms, 12 k-points, cell with vacuum) to 2.3 min (64 atoms, 49 k-points, cell with vacuum) on 16 vCPUs (AMD EPYC), summing to 15 min.", "r²SCAN+rVV10 single point with band energies, 4 runs (cell with vacuum): from 57 s (40 atoms, 16 k-points, bands at 20 k-points) to 2.0 min (64 atoms, 15 k-points, bands at 22 k-points) on 16 vCPUs (AMD EPYC), summing to 6.7 min.", "r²SCAN+rVV10 single point with band energies, 2 runs (8 atoms, bands at 1 k-point): 9 s (75 k-points) and 10 s (5×5×5 k-mesh) on 4 vCPUs (AMD EPYC).", "HSE06 single point with band energies (8 atoms, 75 k-points, bands at 2 k-points): 16 s on 16 vCPUs (AMD EPYC).", "HSE06 single point, 5 runs (cell with vacuum): from 39 s (24 atoms, 9 k-points) to 2.5 min (48 atoms, 6 k-points) on 16 vCPUs (AMD EPYC), summing to 8.4 min.", "Together these used 13 vCPU-hours.", "These runs were for 6 cuts of its faces together."]}}